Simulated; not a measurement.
{"formula": "La3CuSnS7", "space_group": "P6_3", "property": "surface energy and band edges", "of": {"face": "(1 0 -1 1)", "terminations": ["S, with S at 0.29 Å and Cu at 0.85 Å beneath it as cut", "S, with La at 0.60 Å beneath it as cut"]}, "method": {"name": "r²SCAN on a slab", "program": "dft"}, "notes": ["The cut isn't flat, but goes round some atoms.", "The cut breaks 12.5 La–S (2.85 to 3.42 Å) and 0.9 Sn–S (2.36 Å) bonds per nm², besides 0.9 La–Cu (3.24 Å) contacts, for the two new faces together.", "The slab's two sides differ, so its energy and stress are their means, and any pair of numbers is in the order of the terminations.", "The slab is bare and stoichiometric. A learned potential (PET-OMat) chose its cut.", "The values leave out spin–orbit coupling.", "The remaining notes are on the crystal's structure and ground state.", "r²SCAN puts Cu's and Ag's filled d levels too high, so such a compound's gap is typically 0.6 to 1.1 eV too narrow, and can close."], "caution": "Some of these results are doubtful; see the notes after them.", "values": {"mean_surface_energy_J_per_m2": null, "ionisation_energy_eV": null, "electron_affinity_eV": null}, "structure": {"cell": {"a": 10.334, "c": 6.137}, "sites": [["La", "6c", 0.1352, 0.3569, 0], ["Cu", "2a", 0, 0, 0.0492], ["Sn", "2b", "1/3", "2/3", 0.4246], ["S", "2b", "1/3", "2/3", 0.8091], ["S", "6c", 0.0917, 0.5743, 0.2602], ["S", "6c", 0.0962, 0.2489, 0.5345]], "relaxed_in": "r²SCAN", "starting_structure": "a calculated one from the Materials Project", "slab": {"atoms": 96, "thickness_A": 20.2, "surface_cell": {"a": 10.33, "b": 12.02, "gamma": 64.5}}}, "ground_state": {"method": "r²SCAN", "program": "dft", "energy_above_hull_meV_per_atom": 0, "magnetic_order": "none"}, "notes_on_the_results": {"notes": ["As cut, the slab has an electric field inside, from a polar cut or from charge that passes between its sides, and it wasn't relaxed. Another termination of this face needn't have one. Such a field tilts a slab's levels, and makes its energy depend on its thickness. So its figures are unreliable, and none is given as a value."], "on_the_method": {"known_error": "None applies, since it gives no value."}}, "run_times": {"this_property": ["The learned potential PET-OMat, first guess at the structure, which DFT may not use (24 atoms): 8 s on 4 vCPUs (AMD EPYC).", "The learned potential PET-OMat, screening and relaxations of candidate slabs, 4 runs (at most 128 atoms): from 59 s (1 face) to 8.1 min (14 faces) on 16 vCPUs (AMD EPYC), summing to 14 min.", "r²SCAN relaxation in a fixed cell, 8 runs (cell with vacuum): from 27 s (48 atoms, 3 k-points, 5 steps) to 10 min (144 atoms, 6 k-points, 8 steps) on 16 vCPUs (AMD EPYC), summing to 19 min.", "r²SCAN single point, 22 runs: from 16 s (48 atoms, 4 k-points, cell with vacuum) to 8.4 min (96 atoms, 30 k-points, cell with vacuum) on 16 vCPUs (AMD EPYC), summing to 40 min.", "r²SCAN single point, 6 runs: from 16 s (24 atoms, 16 k-points) to 44 s (24 atoms, 40 k-points) on 4 vCPUs (AMD EPYC), summing to 3.2 min.", "r²SCAN single point (144 atoms, 24 k-points, cell with vacuum): 9.4 min on 32 vCPUs (AMD EPYC).", "r²SCAN single point with band energies, 4 runs (bands at 14 k-points, cell with vacuum): from 2.0 min (72 atoms, 8 k-points) to 9.7 min (144 atoms, 6 k-points) on 16 vCPUs (AMD EPYC), summing to 17 min.", "r²SCAN single point with band energies, 2 runs (24 atoms, bands at 1 k-point): 14 s (16 k-points) and 23 s (36 k-points) on 4 vCPUs (AMD EPYC).", "HSE06 single point with band energies (24 atoms, 36 k-points, bands at 3 k-points): 51 s on 32 vCPUs (AMD EPYC).", "HSE06 single point, 4 runs (cell with vacuum): from 61 s (48 atoms, 2 k-points) to 3.8 min (96 atoms, 2 k-points) on 16 vCPUs (AMD EPYC), summing to 7.5 min.", "Together these used 32 vCPU-hours.", "These runs were for 7 cuts of its faces together."]}}